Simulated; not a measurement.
{"formula": "Ag2In2Se3S", "space_group": "C2", "property": "point defect", "of": {"defect": "N on S's site"}, "method": {"name": "HSE06 supercell at one k-point, with the atoms held where r²SCAN+rVV10 left them after a search in PBEsol, and corrected for its size", "program": "VASP 6.6.1, with our DFT code for the band gap and the permittivities, and pydefect 0.10.1 for the correction", "known_error": "Only two deep acceptors' levels were checked, which were 0.06 and 0.13 eV deeper than measured."}, "notes": ["Charges from +1 to −1 were calculated, in a supercell of 48 atoms whose images lie 11.3 Å apart. There, at one mean-value k-point, away from Γ, VASP relaxed six defect structures with PBEsol, and then, with r²SCAN+rVV10, the best at each charge that the defect held. A relaxation stops, often at its first step in the second functional, once it is predicted to gain under 4 meV more in the first or 8 meV in the second, and that gain is counted. One that runs out of steps may have up to 50 meV left. The size correction (after Kumagai and Oba) uses a static permittivity of 10.5 to 11.5 by axis.", "Only the nearest neighbours are listed, so longer bonds may be left out.", "The remaining notes are on the crystal's structure and ground state.", "r²SCAN+rVV10 puts Cu's and Ag's filled d levels too high, so such a compound's gap is typically 0.6 to 1.1 eV too narrow, and can close."], "caution": "Some of these results are doubtful; see the notes after them.", "structure": {"cell": {"a": 13.032, "b": 6.131, "c": 5.966, "beta": 117.44}, "sites": [["Ag", "4c", 0.1118, 0, 0.8065], ["In", "4c", 0.1266, 0.5084, 0.3721], ["Se", "2a", 0, 0.7637, 0], ["Se", "4c", 0.2403, 0.2386, 0.2365], ["S", "2b", 0, 0.292, 0.5]], "relaxed_in": "r²SCAN+rVV10", "starting_structure": "a calculated one, made by putting other elements into a structure from the Materials Project or the Crystallography Open Database and relaxing it with the learned potential PET-OMat"}, "values": {"host_band_gap_eV": 1.17, "stable_charges": [0, -1], "transition_levels": [{"charges": "0/-1", "above_valence_band_eV": 0.52, "below_conduction_band_eV": 0.65}]}, "ground_state": {"method": "r²SCAN+rVV10", "program": "our DFT code", "energy_above_hull_meV_per_atom": 2, "magnetic_order": "none"}, "notes_on_the_results": {"notes": ["VASP then ran HSE06 on two of the defect's structures and on the perfect cell, with the atoms held. Those are the states that were stable in r²SCAN or might become so, and the hybrid hasn't tested any other charge. The valence-band top is the perfect cell's highest level, moved by r²SCAN's step from its k-point to the true top, and the gap of 1.2 eV is HSE06's by our DFT code.", "As the Fermi level rises through the gap, the defect's charge goes from 0 to −1. (0/−1) lies 0.52 eV above the valence-band top and 0.65 eV below the conduction-band bottom. No positive state was found to be stable in the gap.", "Counting from the valence-band top, the study from r²SCAN+rVV10's energies, in the same gap, has (0/−1) at 0.61 eV.", "At a charge of −1, it has 2 In at 2.09 Å and 2 Ag at 2.21 Å, where S had 2 Ag at 2.49 Å and 2 In at 2.50 Å. At a charge of 0, with one unpaired electron and 43% of the atoms' spin on one N, it has 2 In at 2.12 Å and 2 Ag at 2.19 Å, where S had 2 Ag at 2.49 Å and 2 In at 2.50 Å.", "At a charge of +1 at least one starting structure didn't settle, or rearranged the whole cell, and is left out."]}, "run_times": {"this_property": ["Our DFT code, r²SCAN single point, 2 runs (8 atoms): 6 s (50 k-points) and 24 s (200 k-points) on 4 vCPUs (AMD EPYC).", "Our DFT code, r²SCAN single point with band energies (8 atoms, 135 k-points, bands at 179 k-points): 15 s on 16 vCPUs (AMD EPYC).", "Our DFT code, r²SCAN single point with band energies, 2 runs (8 atoms): 18 s (135 k-points, bands at 5 k-points) and 23 s (5×5×5 k-mesh, bands at 4 k-points) on 4 vCPUs (AMD EPYC).", "Our DFT code, HSE06 single point (8 atoms, 75 k-points): 78 s on 16 vCPUs (AMD EPYC).", "Our DFT code, r²SCAN DFPT Γ-point phonons, permittivity and Born charges with their ground state (8 atoms, 200 k-points, further k-points of its own for the field's response): 2.3 min on 16 vCPUs (AMD EPYC).", "pydefect, finite-size charge corrections, 7 runs: 2 to 4 s each on 4 vCPUs (AMD EPYC), summing to 21 s.", "Its runs, timed or not, include those on the perfect crystal, and the semilocal search for the defect's structures."]}}